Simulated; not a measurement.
{"formula": "GeO2", "space_group": "P3_121", "property": "Raman spectrum", "method": {"name": "harmonic modes at Γ, from force constants, Born charges and Raman tensors by perturbation theory in r²SCAN, with Placzek's formula for a powder's areas at 532 nm and 300 K, off resonance", "program": "The DFT code, with our own scripts for the modes, their symmetries and their areas", "known_error": "In our tests on 40 insulators, half of 110 measured Raman lines were met within 1.4%, and nine in ten within 7%; the line of largest area was the one that is measured strongest in 8 of 10 crystals (whose spectra we took from memory), and no efficiency was set against a measured one."}, "notes": ["Strongest means of largest area. Widths aren't calculated, and a narrow line may stand taller.", "Stability away from Γ wasn't calculated.", "The remaining notes are on the crystal's structure and ground state.", "A real form can lie above another if it is made at high pressure or temperature. DFT can also misrank two forms, as r²SCAN puts rutile above anatase, and hcp Co above bcc.", "The gap in r²SCAN is typically 20 to 30% too narrow, by our tests."], "values": {"lines_allowed_by_symmetry": 12, "strongest_line_cm-1": 440, "strongest_line_percent_of_area": 72, "strongest_line_efficiency_1e-9_per_cm_per_sr": 280, "total_efficiency_1e-9_per_cm_per_sr": 390, "lines": [{"frequency_cm-1": 122, "symmetry": "E", "area_percent_of_strongest": 9, "kinetic_energy_and_motion": "O 90%"}, {"frequency_cm-1": 163, "symmetry": "A1", "area_percent_of_strongest": 13, "kinetic_energy_and_motion": "Ge 88%"}, {"frequency_cm-1": 256, "symmetry": "A1", "area_percent_of_strongest": 5, "kinetic_energy_and_motion": "O 99%"}, {"frequency_cm-1": 440, "symmetry": "A1", "area_percent_of_strongest": 100, "kinetic_energy_and_motion": "O 98%"}, {"frequency_cm-1": 512, "symmetry": "E", "area_percent_of_strongest": 6, "kinetic_energy_and_motion": "O 64%, Ge 36%"}, {"frequency_cm-1": 841, "symmetry": "E", "area_percent_of_strongest": "<1", "kinetic_energy_and_motion": "O 90%; stretches Ge–O"}, {"frequency_cm-1": 944, "symmetry": "E", "area_percent_of_strongest": "<1", "kinetic_energy_and_motion": "O 95%; stretches Ge–O"}], "other_lines_cm-1": [208, 242, 319, 577, 865], "optical_modes_by_where_symmetry_allows_them": {"Raman": "4A1", "infrared": "4A2", "Raman and infrared": "8E"}, "mean_electronic_permittivity": 2.95}, "measured": ["The measured highest Raman-active phonon that isn't an LO mode is 960 cm⁻¹, by Raman spectroscopy (Micoulaut et al., arXiv:cond-mat/0609730, 2006).", "A measured frequency includes anharmonicity, which a harmonic one leaves out, and a mode that the measurement doesn't see can lie higher.", "Measured on GeO2 (P42/mnm): electronic permittivity 4.4 (along c)."], "structure": {"cell": {"a": 4.988, "c": 5.675}, "sites": [["Ge", "3a", 0.451, 0, "1/3"], ["O", "6c", 0.093, 0.6968, 0.4232]], "relaxed_in": "r²SCAN", "starting_structure": "a measured one from the Crystallography Open Database"}, "ground_state": {"method": "r²SCAN", "program": "dft", "energy_above_hull_meV_per_atom": 58, "magnetic_order": "none"}, "notes_on_the_results": {"notes": ["Of the 12 lines, 7 are described in full. What is described has about 95% of the area, and takes in every line that has 3% of the strongest one's area or more.", "Polar modes are given at their transverse frequencies, with only the Raman area that is scattered near those. Their longitudinal and oblique waves scatter at other frequencies, up to 965 cm⁻¹, and are left out of the lines, the total and the shares.", "The remaining notes are on the crystal's structure and ground state.", "The crystal lies 58 meV per atom above another structure of this formula, one from the Materials Project in space group P4_2/mnm."]}, "run_times": {"this_property": ["r²SCAN DFPT Γ-point phonons, permittivity and Born charges with their ground state (9 atoms, 100 k-points, 144-point k-mesh for the field's response in a reduced basis): 72 s on 16 vCPUs (AMD EPYC).", "r²SCAN DFPT Raman tensors and χ⁽²⁾ with their ground state (9 atoms, 48 k-points, 384-point k-mesh for the field's response in a reduced basis): 6.7 min on 16 vCPUs (AMD EPYC).", "Together these used 2.1 vCPU-hours."]}}